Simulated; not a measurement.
{"formula": "CuZn2GaSe4", "space_group": "I-42m", "property": "electric field gradients and quadrupole couplings", "method": {"name": "r²SCAN", "program": "dft", "known_error": "In our tests on 74 crystals, 83 quadrupole couplings of various elements lay typically 10% from the measured ones, and within 25% four times in five, though small ones can be far off."}, "notes": ["The gradients are for atoms at rest. Vzz is the tensor's principal value of largest size. A coupling is the size of eQVzz/h, for the isotope's tabulated quadrupole moment Q (Stone, IAEA, INDC(NDS)-0833, 2021).", "The remaining notes are on the crystal's structure and ground state.", "r²SCAN puts Cu's and Ag's filled d levels too high, so such a compound's gap is typically 0.6 to 1.1 eV too narrow, and can close."], "structure": {"cell": {"a": 5.64, "c": 11.201}, "sites": [["Cu", "2a", 0, 0, 0], ["Zn", "4d", 0, 0.5, 0.25], ["Ga", "2b", 0, 0, 0.5], ["Se", "8i", 0.2492, 0.2492, 0.1225]], "relaxed_in": "r²SCAN", "starting_structure": "a calculated one from the Materials Project"}, "values": {"sites": {"Cu": {"Vzz_1e21_V_per_m2": 1.08, "asymmetry": 0.0, "Vzz_axis": "along c", "isotope": "63Cu", "quadrupole_coupling_size_MHz": 5.75, "highest_NQR_line_MHz": 2.88}, "Zn": {"Vzz_1e21_V_per_m2": -0.141, "asymmetry": 0.0, "isotope": "67Zn", "quadrupole_coupling_size_MHz": 0.417, "highest_NQR_line_MHz": 0.125}, "Ga": {"Vzz_1e21_V_per_m2": -0.2, "asymmetry": 0.0, "isotope": "69Ga", "quadrupole_coupling_size_MHz": 0.833, "highest_NQR_line_MHz": 0.417}, "Se": {"Vzz_1e21_V_per_m2": 13.2, "asymmetry": 0.56}}}, "ground_state": {"method": "r²SCAN", "program": "dft", "energy_above_hull_meV_per_atom": 4, "magnetic_order": "none"}, "notes_on_the_results": {"notes": ["By Löwdin's projections, Cu's d orbitals hold 9.85 electrons, and dxy + dx²−y² − (dxz + dyz)/2 − dz² is +0.01, with z along the axis of Vzz. These counts move charge from anions to cations, so they compare only between sites with like neighbours, and to about 0.03 electron. A positive imbalance makes Vzz more positive, but uneven p orbitals, which aren't counted, often outweigh it."]}, "run_times": {"this_property": ["r²SCAN single point with electric field gradients (8 atoms, 200 k-points): 22 s on 4 vCPUs (Intel Xeon).", "r²SCAN single point (8 atoms, 200 k-points): 9 s on 4 vCPUs (AMD EPYC).", "Together these used 2.1 vCPU-minutes."]}}